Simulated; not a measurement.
{"material": "bilayer BiOBr", "family": "bilayers of layered halides, oxides and other crystals", "design": {"layer": "BiOBr"}, "joint": "bilayer BiOBr", "method": "Two layers in vacuum, at 0 K, with their atoms and lattice relaxed in r²SCAN+rVV10 (PAW, 500 eV, and 700 eV for the lattice). They are also pressed up to 1.2 Å closer and relaxed again, and the lower minimum is kept. Stiffnesses are those between the layers' centres of mass, with each plane of atoms free to move as a whole, and that for shear is the mean of two directions. The parted layers keep the joint's lattice. Where a crystal has two unlike gaps that alternate, only one is calculated. Band gaps are found on a k-mesh, where any spin–orbit shift is r²SCAN's, and any shift to HSE06 is interpolated from a mesh that may be coarser. Energies and forces have no spin–orbit coupling or dipole correction. No other stacking, magnetic order or charge-density wave is sought.", "check_against_measurements": {"summary": "The gap was compared with those of 43 bulk crystals (Crystallography Open Database), 36 of them with halogens outermost. On the 40 that gave a value it was 0.02 Å too wide on average, and 0.11 Å off in a change between two of them, against 1.0 Å for predicting none. Only three had gaps under 2 Å, which came out about 0.16 Å too narrow, and without them the error is 0.09 Å against 0.46. All but one had at most 8 atoms in a layer's cell, as only half of the list does. The comparison leaves out hydroxides, which are unchecked, and five layers with pnictogens outermost that had been compared earlier, one of which was 1.1 Å wider than its bulk crystal. The stiffnesses were compared with 13 crystals' each, nearly all from a bulk crystal's elastic constants or vibrations, which needn't be a bilayer's. A change in the shear stiffness was off by a factor of 2.3, against 2.7 for predicting none, and one in the normal stiffness by a factor of 2.6, which is no better than predicting none. Without that same pnictogen the factors are 1.5 and 1.9. The work of separation is unchecked.", "properties": {"gap between the layers": {"bar": "met", "least_change_taken_as_resolved": "0.35 Å"}}, "failed": {"normal stiffness": "an error in a change of 0.96 in the logarithm, against a bar of 0.25 and 0.88 for predicting no change"}}, "start": "The layers began as they lie in a measured crystal, of space group 129 (the Crystallography Open Database's entry 9009161; Wyckoff, Crystal Structures, volume 1, 1963). Their gap began at 2.47 Å. Once relaxed, they were pressed 1.2 Å closer and relaxed again, which led to the same energy, within 0.002 J/m².", "spins": "The calculation has no spin polarisation.", "k_mesh": [14, 14], "values": {"normal_stiffness_GPa_per_nm": 40.4, "breathing_mode_per_cm": 18.5, "breathing_mode_share_of_rigid_motion": 0.99, "shear_stiffness_GPa_per_nm": 25.3, "shear_modes_per_cm": [14.6, 14.6], "gap_between_outermost_nuclei_angstrom": 2.599, "nearest_atoms": "Br–Br", "nearest_distance_angstrom": 3.79, "work_of_separation_J_per_m2": 0.308, "rigid_pull_angstrom_and_J_per_m2": [[-0.3625, 0.0472], [-0.1825, 0.0102], [-0.0025, 0.0], [0.1775, 0.007], [0.3575, 0.0245], [0.5375, 0.0475], [0.7175, 0.0728], [0.8975, 0.0981], [1.0775, 0.1223]], "one_layer_as_it_lies_in_the_joint": {"method": "HSE06 plus r²SCAN's spin–orbit shift", "band_gap_eV": 3.02}, "bilayer": {"method": "HSE06 plus r²SCAN's spin–orbit shift", "band_gap_eV": 2.85}}, "structure_before_relaxing": {"lattice_angstrom": [[3.916, 0.0, 0.0], [0.0, 3.916, 0.0], [0.0, 0.0, 29.16]], "symbols": ["Bi", "Bi", "Br", "O", "O", "Br", "Bi", "Bi", "Br", "O", "O", "Br"], "positions_angstrom": [[1.958, 0.0, 11.785], [0.0, 1.958, 9.298], [0.0, 1.958, 13.344], [0.0, 0.0, 10.542], [1.958, 1.958, 10.542], [1.958, 0.0, 7.739], [1.958, 0.0, 19.862], [0.0, 1.958, 17.375], [0.0, 1.958, 21.421], [0.0, 0.0, 18.618], [1.958, 1.958, 18.618], [1.958, 0.0, 15.816]], "layer": [0, 0, 0, 0, 0, 0, 1, 1, 1, 1, 1, 1]}, "structure": {"lattice_angstrom": [[3.9078, 0.0, 0.0], [0.0, 3.9078, 0.0], [0.0, 0.0, 29.16]], "symbols": ["Bi", "Bi", "Br", "O", "O", "Br", "Bi", "Bi", "Br", "O", "O", "Br"], "positions_angstrom": [[1.954, 0.0, 11.725], [0.0, 1.954, 9.227], [0.0, 1.954, 13.282], [0.0, 0.0, 10.476], [1.954, 1.954, 10.476], [1.954, 0.0, 7.642], [1.954, 0.0, 19.935], [0.0, 1.954, 17.438], [0.0, 1.954, 21.521], [0.0, 0.0, 18.687], [1.954, 1.954, 18.687], [1.954, 0.0, 15.881]], "layer": [0, 0, 0, 0, 0, 0, 1, 1, 1, 1, 1, 1]}, "run_times": ["r²SCAN+rVV10 relaxation of the lattice in the DFT code, 2 runs (12 atoms): 34 to 147 s each on 16 vCPUs (AMD EPYC, Intel Xeon).", "r²SCAN+rVV10 relaxation (12 atoms): 50 s on 16 vCPUs (Intel Xeon).", "r²SCAN+rVV10 relaxation, 2 runs (6 atoms): 36 s each on 4 vCPUs (AMD EPYC).", "r²SCAN+rVV10 single points, 7 runs (12 atoms): 9 to 235 s each on 16 vCPUs (AMD EPYC, Intel Xeon).", "r²SCAN+rVV10 band edges, 4 runs (6 to 12 atoms): 5 to 8 s each on 16 vCPUs (AMD EPYC, Intel Xeon).", "r²SCAN spin–orbit band edges, 2 runs (6 to 12 atoms): 16 to 45 s each on 16 vCPUs (AMD EPYC).", "HSE06 band edges, 2 runs (6 to 12 atoms): 34 to 40 s each on 16 vCPUs (AMD EPYC)."]}